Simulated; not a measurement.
{"formula": "CaRh2Al", "space_group": "P4/mmm", "property": "plasma frequency and Fermi velocity", "method": {"name": "r²SCAN", "program": "The DFT code and BoltzTraP2 26.3.1", "known_error": "In our tests on 28 metals, its plasma frequencies missed the measured ones by 13% in the median and were mostly too high, most of all in the magnets Fe and FeSn, at 1.7 and 2.6 times the measured."}, "notes": ["BoltzTraP2 interpolated the bands from 288 irreducible k-points. The sums over the Fermi surface are at 300 K, without spin–orbit coupling. The plasma frequency is Drude's, unscreened. All electrons are taken to have one mean free path λ, which isn't calculated. Correlations that make electrons heavier are left out."], "values": {"plasma_frequency_eV": 5.25, "rms_fermi_velocity_1e5_m_per_s": 6.74, "resistivity_times_mean_free_path_1e-16_ohm_m2": 12.8, "lowest_plasma_frequency_eV": 5.07, "highest_plasma_frequency_eV": 5.59, "resistivity_times_mean_free_path_along_best_axis_1e-16_ohm_m2": 11.2, "resistivity_times_mean_free_path_along_worst_axis_1e-16_ohm_m2": 13.7}, "structure": {"cell": {"a": 3.109, "c": 6.69}, "sites": [["Ca", "1a", 0, 0, 0], ["Rh", "2h", 0.5, 0.5, 0.2927], ["Al", "1b", 0, 0, 0.5]], "relaxed_in": "r²SCAN", "starting_structure": "a calculated one from the Alexandria database"}, "ground_state": {"method": "r²SCAN", "program": "dft", "energy_above_hull_meV_per_atom": 99, "magnetic_order": "none"}, "notes_on_the_results": {"notes": ["The plasma frequency is 5.07 eV in the ab plane and 5.59 along c, with a root mean square of 5.25. On their own k-mesh, these sums have 0.37 states per eV and atom at the Fermi level.", "The resistivity times λ is 13.7 × 10⁻¹⁶ Ω m² in the ab plane and 11.2 along c, with a harmonic mean of 12.8."]}, "run_times": {"this_property": ["r²SCAN single point with band energies, 3 runs (4 atoms, 648 k-points): from 9 s (bands at 288 k-points) to 12 s (bands at 320 k-points) on 4 vCPUs (AMD EPYC), summing to 31 s.", "BoltzTraP2, band interpolation and Boltzmann transport, 2 runs (4 atoms, 6 bands): 9 s (126 irreducible k-points) and 9 s (288 irreducible k-points) on 4 vCPUs (AMD EPYC).", "Together these used 3.3 vCPU-minutes."]}}